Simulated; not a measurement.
{"formula": "Ag7SeS2F2", "space_group": "Imm2", "property": "plasma frequency and Fermi velocity", "method": {"name": "r²SCAN", "program": "The DFT code and BoltzTraP2 26.3.1", "known_error": "In our tests on 28 metals, its plasma frequencies missed the measured ones by 13% in the median and were mostly too high, most of all in the magnets Fe and FeSn, at 1.7 and 2.6 times the measured."}, "notes": ["BoltzTraP2 interpolated the bands from 398 irreducible k-points. The sums over the Fermi surface are at 300 K, without spin–orbit coupling. The plasma frequency is Drude's, unscreened. All electrons are taken to have one mean free path λ, which isn't calculated. Correlations that make electrons heavier are left out."], "caution": "The crystal's structure or ground state is in some doubt; see the notes after the results.", "values": {"plasma_frequency_eV": 1.67, "rms_fermi_velocity_1e5_m_per_s": 2.77, "resistivity_times_mean_free_path_1e-16_ohm_m2": 55.0, "lowest_plasma_frequency_eV": 0.8, "highest_plasma_frequency_eV": 2.63, "resistivity_times_mean_free_path_along_best_axis_1e-16_ohm_m2": 24.4, "resistivity_times_mean_free_path_along_worst_axis_1e-16_ohm_m2": 167}, "structure": {"cell": {"a": 3.842, "b": 26.617, "c": 4.705}, "sites": [["Ag", "2a", 0, 0, 0], ["Ag", "4d", 0, 0.1446, 0.4338], ["Ag", "4d", 0, 0.21, 0.9248], ["Ag", "4d", 0, 0.4288, 0.2341], ["Se", "2b", 0, 0.5, 0.8809], ["S", "4d", 0, 0.118, 0.9374], ["F", "4d", 0, 0.2397, 0.4217]], "relaxed_in": "r²SCAN", "starting_structure": "a calculated one from the Alexandria database"}, "ground_state": {"method": "r²SCAN", "program": "dft", "energy_above_hull_meV_per_atom": 77, "magnetic_order": "none"}, "notes_on_the_results": {"notes": ["The plasma frequency is 2.63 eV along a, 0.91 along b and 0.80 along c, with a root mean square of 1.67. On their own k-mesh, these sums have 0.28 states per eV and atom at the Fermi level.", "The resistivity times λ is 24.4 × 10⁻¹⁶ Ω m² along a, 133 along b and 167 along c, with a harmonic mean of 55.0.", "The remaining notes are on the crystal's structure and ground state.", "The crystal's relaxation moved far from the starting structure."]}, "run_times": {"this_property": ["r²SCAN single point with band energies, 5 runs (12 atoms, 200 k-points): from 31 s (bands at 67 k-points) to 89 s (bands at 320 k-points) on 16 vCPUs (Intel Xeon), summing to 4.9 min.", "BoltzTraP2, band interpolation and Boltzmann transport, 3 runs (12 atoms, 5 bands): from 2 s (157 irreducible k-points) to 3 s (398 irreducible k-points) on 4 vCPUs (AMD EPYC), summing to 8 s.", "Together these used 79 vCPU-minutes."]}}